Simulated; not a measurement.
{"formula": "Bi3SbSe3", "space_group": "P2_1/m", "property": "refractive index and optical absorption", "method": {"name": "r²SCAN+rVV10 by independent particles, moved to HSE06's gap, without excitons, local fields, phonons or spin–orbit coupling", "program": "dft", "known_error": "In our test on PbTe, whose gap spin–orbit coupling nearly closes, this method falsely made it a solar cell of 28% efficiency."}, "notes": ["The onsets share the error of HSE06's gap. In our tests on 56 compounds of Tl, Pb or Bi, HSE06 without spin–orbit coupling missed the measured gap by 0.5 eV on average, and was usually too wide.", "Coordinates of k are in the reciprocal axes of the conventional cell.", "The remaining notes are on the crystal's structure and ground state.", "Without spin–orbit coupling, the gap in r²SCAN+rVV10 of a compound of Pb, Bi or Po can be far wider than the real one, as it is in PbTe and Bi₂Te₃.", "With spin–orbit coupling a gap in r²SCAN+rVV10 is usually too narrow, so it needn't be nearer the real one than the gap without."], "caution": "Some of these results are doubtful; see the notes after them.", "values": {"refractive_index_at_long_wavelengths": 6.08, "electronic_permittivity": 37.0, "refractive_index_at_589_nm": 2.67, "refractive_index_at_589_nm_by_polarisation": {"at 15° from c": 2.11, "along b": 2.78, "at 13° from a": 3.11}, "birefringence_at_long_wavelengths": 0.986, "birefringence_at_589_nm": 1.006, "abbe_number": null, "onset_of_direct_absorption_at_1_per_μm_eV": 0.87, "onset_above_band_gap_eV": 0.18, "onset_of_direct_absorption_at_10_per_μm_eV": 1.0, "direct_absorption_at_589_nm_per_μm": 93, "efficiency_of_an_ideal_solar_cell_0.5_μm_thick_by_direct_absorption_percent": 20.2}, "structure": {"cell": {"a": 8.706, "b": 4.248, "c": 12.115, "beta": 91.63}, "sites": [["Bi", "2e", 0.0985, 0.25, 0.1468], ["Bi", "2e", 0.617, 0.25, 0.1476], ["Bi", "2e", 0.641, 0.25, 0.6222], ["Sb", "2e", 0.6247, 0.25, 0.881], ["Se", "2e", 0.1191, 0.25, 0.876], ["Se", "2e", 0.1266, 0.25, 0.3716], ["Se", "2e", 0.6016, 0.25, 0.3794]], "relaxed_in": "r²SCAN+rVV10", "starting_structure": "a calculated one from the Alexandria database"}, "ground_state": {"method": "r²SCAN+rVV10", "program": "dft", "energy_above_hull_meV_per_atom": 80, "magnetic_order": "none"}, "notes_on_the_results": {"notes": ["Spin–orbit coupling takes much of HSE06's gap, so this spectrum, which lacks it, may be far from the real one.", "Every transition is moved up by 0.14 eV, which makes the least direct gap 0.76 eV, as in HSE06. The band gap in HSE06 is 0.69 eV, and without phonons nothing is absorbed between the two.", "The transition across r²SCAN+rVV10's least direct gap, at a point near k = (0.08, 0, 0.2), is allowed: its Kane energy 2|p|²/m is 1.86 eV, as a mean over polarisations.", "The polarisations' onsets lie close together: their spread, from where one reaches 1 per μm to where all do, is 0.07 eV.", "Up to 8 eV, the mean ε₂, smoothed, has a peak of 87 at 1.3 eV.", "Light of 589 nm lies above the direct gap, so the index there is the real part of a complex one, which we haven't tested and which can change fast with the wavelength. The mean index doesn't rise from 656 nm to 486, where it is 3.78 and 2.45, so it has no Abbe number.", "Sunlight (AM1.5G) offers 60.9 mA/cm² above the band gap of 0.69 eV, of which a film 500 nm thick on a mirror, with no reflection at its front, absorbs 53.4 by direct transitions. With only the radiative loss of a perfect absorber with that gap, a film's efficiency would be 20.2%.", "Spin–orbit coupling, which is left out, leaves little or no band gap, and may move the onsets too. A solar cell's efficiency could be far from this one."]}, "run_times": {"this_property": ["HSE06 single point with band energies (14 atoms, 48 k-points, bands at 8 k-points): 29 s on 32 vCPUs (AMD EPYC).", "r²SCAN+rVV10 single point with independent-particle optics, 2 runs (14 atoms, 72 k-points): 25 s (1 k-point for the optics, 23 empty bands) and 37 min (78 empty bands) on 16 vCPUs (AMD EPYC).", "Together these used 10 vCPU-hours."]}}